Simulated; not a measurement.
{"formula": "CsMgPO4·6H2O", "space_group": "F-43m", "property": "infrared spectrum", "method": {"name": "r²SCAN, from the harmonic vibrations at Γ and the Born charges", "program": "dft", "known_error": "In our tests of r²SCAN on 200 measured infrared and Raman lines of 41 crystals, half of the frequencies were within 1.6% and nine in ten within 7%, soft ones worst, but no intensity was compared with a measurement."}, "notes": ["Only a few kinds of bond are examined in naming a mode's motion, so it may also stretch others.", "The lines are at their harmonic, transverse frequencies, and a negative one is imaginary. Stability away from Γ wasn't calculated. Intensities are areas, averaged over directions and for a mole of the formula as it's written. A relative one has the largest as 100, and is null where symmetry forbids the line. Only the main shares of the kinetic energy are given.", "Harmonic stretches of bonds to H lie several per cent above the real ones.", "The remaining notes are on the crystal's structure and ground state.", "The gap in r²SCAN is typically 20 to 30% too narrow, by our tests."], "caution": "Some of these results are doubtful; see the notes after them.", "structure": {"cell": {"a": 10.019}, "sites": [["Cs", "4a", 0, 0, 0], ["Mg", "4c", 0.25, 0.25, 0.25], ["H", "48h", 0.1922, 0.1922, 0.5117], ["P", "4b", 0.5, 0.5, 0.5], ["O", "16e", 0.5891, 0.5891, 0.5891], ["O", "24g", 0.0439, 0.25, 0.25]], "relaxed_in": "r²SCAN", "starting_structure": "a measured one from the Crystallography Open Database"}, "values": {"infrared_active_lines": 12, "strongest_line_cm-1": null, "as_calculated_for_the_unstable_structure": {"strongest_line_cm-1": 3157, "its_intensity_km_per_mol": 19887, "total_intensity_km_per_mol": 34834, "highest_polar_longitudinal_frequency_cm-1": 3318, "lines": [{"frequency_cm-1": -45, "symmetry": "T1", "relative_intensity": null, "raman_active": false, "kinetic_energy": "O 97%", "motion": "shifts H₂O groups"}, {"frequency_cm-1": 31, "symmetry": "T2", "relative_intensity": 0, "raman_active": true, "kinetic_energy": "Cs 62%, O 28%"}, {"frequency_cm-1": 96, "symmetry": "T1", "relative_intensity": null, "raman_active": false, "kinetic_energy": "O 96%", "motion": "turns PO₄ groups"}, {"frequency_cm-1": 127, "symmetry": "T2", "relative_intensity": 0, "raman_active": true, "kinetic_energy": "O 82%", "motion": "shifts H₂O groups"}, {"frequency_cm-1": 218, "symmetry": "T2", "relative_intensity": 2, "raman_active": true, "kinetic_energy": "O 57%, Mg 34%"}, {"frequency_cm-1": 282, "symmetry": "T1", "relative_intensity": null, "raman_active": false, "kinetic_energy": "O 89%", "motion": "shifts H₂O groups"}, {"frequency_cm-1": 294, "symmetry": "E", "relative_intensity": null, "raman_active": true, "kinetic_energy": "O 91%", "motion": "shifts H₂O groups"}, {"frequency_cm-1": 317, "symmetry": "T2", "relative_intensity": 5, "raman_active": true, "kinetic_energy": "O 87%", "motion": "shifts H₂O groups"}, {"frequency_cm-1": 394, "symmetry": "A1", "relative_intensity": null, "raman_active": true, "kinetic_energy": "O 91%", "motion": "shifts H₂O groups"}, {"frequency_cm-1": 444, "symmetry": "T2", "relative_intensity": 1, "raman_active": true, "kinetic_energy": "Mg 50%, O 43%", "motion": "stretches Mg–O"}, {"frequency_cm-1": 466, "symmetry": "E", "relative_intensity": null, "raman_active": true, "kinetic_energy": "O 97%", "motion": "bends PO₄ groups"}, {"frequency_cm-1": 558, "symmetry": "T2", "relative_intensity": 2, "raman_active": true, "kinetic_energy": "O 74%, P 20%", "motion": "bends PO₄ groups"}, {"frequency_cm-1": 715, "symmetry": "T1", "relative_intensity": null, "raman_active": false, "kinetic_energy": "H 98%", "motion": "turns H₂O groups"}, {"frequency_cm-1": 783, "symmetry": "A2", "relative_intensity": null, "raman_active": false, "kinetic_energy": "H 100%", "motion": "turns H₂O groups"}, {"frequency_cm-1": 820, "symmetry": "T2", "relative_intensity": 11, "raman_active": true, "kinetic_energy": "H 95%", "motion": "turns H₂O groups"}, {"frequency_cm-1": 823, "symmetry": "T1", "relative_intensity": null, "raman_active": false, "kinetic_energy": "H 96%", "motion": "turns H₂O groups"}, {"frequency_cm-1": 891, "symmetry": "T1", "relative_intensity": null, "raman_active": false, "kinetic_energy": "H 98%", "motion": "turns H₂O groups"}, {"frequency_cm-1": 923, "symmetry": "A1", "relative_intensity": null, "raman_active": true, "kinetic_energy": "O 100%", "motion": "stretches P–O symmetrically"}, {"frequency_cm-1": 933, "symmetry": "E", "relative_intensity": null, "raman_active": true, "kinetic_energy": "H 97%", "motion": "turns H₂O groups"}, {"frequency_cm-1": 938, "symmetry": "T2", "relative_intensity": 6, "raman_active": true, "kinetic_energy": "H 90%", "motion": "turns H₂O groups"}, {"frequency_cm-1": 991, "symmetry": "T2", "relative_intensity": 14, "raman_active": true, "kinetic_energy": "O 53%, P 46%", "motion": "stretches P–O antisymmetrically"}, {"frequency_cm-1": 1630, "symmetry": "E", "relative_intensity": null, "raman_active": true, "kinetic_energy": "H 94%", "motion": "bends H₂O groups"}, {"frequency_cm-1": 1654, "symmetry": "T2", "relative_intensity": 1, "raman_active": true, "kinetic_energy": "H 95%", "motion": "bends H₂O groups"}, {"frequency_cm-1": 1724, "symmetry": "A1", "relative_intensity": null, "raman_active": true, "kinetic_energy": "H 95%", "motion": "bends H₂O groups"}, {"frequency_cm-1": 3130, "symmetry": "T1", "relative_intensity": null, "raman_active": false, "kinetic_energy": "H 91%", "motion": "stretches O–H antisymmetrically"}, {"frequency_cm-1": 3147, "symmetry": "E", "relative_intensity": null, "raman_active": true, "kinetic_energy": "H 96%", "motion": "stretches O–H symmetrically"}, {"frequency_cm-1": 3157, "symmetry": "T2", "relative_intensity": 100, "raman_active": true, "kinetic_energy": "H 94%", "motion": "stretches O–H"}, {"frequency_cm-1": 3246, "symmetry": "T2", "relative_intensity": 33, "raman_active": true, "kinetic_energy": "H 93%", "motion": "stretches O–H"}, {"frequency_cm-1": 3328, "symmetry": "A1", "relative_intensity": null, "raman_active": true, "kinetic_energy": "H 96%", "motion": "stretches O–H symmetrically"}]}}, "ground_state": {"method": "r²SCAN", "program": "dft", "energy_above_hull_meV_per_atom": 0, "magnetic_order": "none"}, "notes_on_the_results": {"notes": ["By symmetry, the optical modes are 4A1 + 5E, seen in Raman spectra alone; 12T2, seen in both Raman and infrared spectra; and A2 + 7T1, seen in neither.", "No line or strength counts as a value, since the structure is unstable.", "The Born charges, as means over directions and each element's atoms, are 1.28 for Cs, 1.97 for Mg, 0.69 for H, 3.23 for P and −1.48 for O. A line's dipole needn't follow from the mean Born charges, since their principal values run from 0.21 to 1.52 for H and from −2.46 to −0.96 for O. A flat surface's strongest phonon polariton, at which the permittivity is −1, lies at 3288 cm⁻¹, and most of its motion is that of lines of higher frequency than the one at 3157 cm⁻¹.", "An imaginary frequency means that in r²SCAN the crystal would distort along that vibration. Moving the atoms along the vibration at 45i cm⁻¹ would lower the space group to I-4, R3 or Cm, or further, depending on how its components are combined.", "The polar mode at 31 cm⁻¹ is so soft that a small error in the forces would move it far."]}, "run_times": {"this_property": ["r²SCAN DFPT Γ-point phonons, permittivity and Born charges with their ground state (25 atoms, 4×4×4 k-mesh, further k-points of its own for the field's response): 42 s on 16 vCPUs (AMD EPYC)."]}}